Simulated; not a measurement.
{"formula": "Y2CoNi3", "space_group": "R-3m", "property": "altermagnetism and spin splitting", "method": {"name": "r²SCAN", "program": "dft", "known_error": "Its classing of a given order agreed with a second analysis for all 137 antiferromagnets in our tests, so it is as sure as the calculated order and structure."}, "notes": ["The remaining notes are on the crystal's structure and ground state.", "r²SCAN puts the magnetic metals Cr, Fe and Co too low in energy beside many of their compounds, so one that has been made can seem unstable, most of all where that element is among its competing phases.", "r²SCAN can give a metal moments that are too large, or that the real one lacks, and can choose the wrong order."], "caution": "The crystal's structure or ground state is in some doubt; see the notes after the results.", "structure": {"cell": {"a": 5.067, "c": 12.307}, "sites": [["Y", "6c", 0, 0, 0.3747], ["Ni", "9d", 0.5, 0, 0.5], ["Co", "3a", 0, 0, 0]], "relaxed_in": "r²SCAN", "starting_structure": "a guess, made by putting other elements into a known structure and scaling its cell"}, "values": {"is_altermagnet": false, "largest_spin_moment_within_a_sphere_μB": 1.42}, "ground_state": {"method": "r²SCAN", "program": "dft", "energy_above_hull_meV_per_atom": 61, "magnetic_order": "antiferromagnetic"}, "notes_on_the_results": {"notes": ["In the calculated order, spins are opposed in 1/3 of the Co–Co pairs at 5.04 Å and in 2/3 at 5.07 Å. The real crystal's pattern can be another.", "It isn't an altermagnet, since a translation takes one spin's atoms to the other's, which makes the two spins' bands the same at every k-point. None of the orders that were searched is one.", "The remaining notes are on the crystal's structure and ground state.", "In its magnetic order, a distortion strains the crystal by up to 0.8%, which is averaged out in the structure that is given."]}}